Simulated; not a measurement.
{"formula": "RhGeTe3", "space_group": "R-3", "property": "doping limits", "method": {"name": "r²SCAN+rVV10 supercells of the charged native defects, at one k-point, corrected for their size, and set against HSE06's band edges", "program": "VASP 6.6.1, with our DFT code for the band edges and the permittivity, and pydefect 0.10.1 for the correction", "known_error": "Where two crystals' limits differed by 0.75 eV or more, the one with the lower value had reached the higher measured carrier density in 26 of 26 p-type pairs, mostly against three oxides, and 36 of 47 n-type ones, and in wide gaps the limits can be too hopeful by 0.7 eV or more."}, "notes": ["The limits are from vacancies of Rh, Ge and Te; the vacancy of a whole Ge₂ group; interstitial Rh, Ge and Te; the antisites Rh on Ge, Rh on Te, Ge on Rh, Ge on Te, Te on Rh and Te on Ge. Net charges are in brackets, with any spin. The elements' usual charges are no guide here, so each is taken with its electrons paired at growing charges of both signs, up to one that is too great for it, and beyond 4 only as far as its ions' full charges lead. Unpaired electrons are tried where one of those states has a level for them. A listed state needn't be the defect's stable one anywhere in the gap, and at a high charge may include carriers that the host traps beside it. A defect that rebuilds its bonds in a way that wasn't calculated may cost less, which would make a limit too hopeful. No group was calculated as an interstitial. The supercell has 50 atoms, and its images lie 10.3 Å apart. There, at one mean-value k-point, away from Γ, VASP relaxed 145 defect structures with PBEsol, and then, with r²SCAN+rVV10, each defect's best at each charge that it held. A relaxation stops, often at its first step in the second functional, once it is predicted to gain under 4 meV more in the first or 8 meV in the second, and that gain is counted. One that runs out of steps may have up to 50 meV left. The size correction (after Kumagai and Oba) uses a static permittivity of 12 to 21 by axis.", "A limit is the Fermi level at which the first of these native defects costs nothing, and says nothing of whether a dopant dissolves or is shallow.", "The remaining notes are on the crystal's structure and ground state.", "With spin–orbit coupling a gap in r²SCAN+rVV10 is usually too narrow, so it needn't be nearer the real one than the gap without."], "caution": "Some of these results are doubtful; see the notes after them.", "structure": {"cell": {"a": 6.815, "c": 19.986}, "sites": [["Rh", "6c", 0, 0, 0.1652], ["Ge", "6c", 0, 0, 0.4403], ["Te", "18f", 0.0042, 0.3801, 0.4192]], "relaxed_in": "r²SCAN+rVV10", "starting_structure": "a calculated one from the Alexandria database"}, "values": {"host_band_gap_eV": 0.6, "p_type_limit_above_valence_band_eV": 0.26, "n_type_limit_below_conduction_band_eV": -0.01, "growth_for_these_limits": "the only one that competing phases leave"}, "ground_state": {"method": "r²SCAN+rVV10", "program": "our DFT code", "energy_above_hull_meV_per_atom": 26, "magnetic_order": "none"}, "notes_on_the_results": {"notes": ["Aligned by the mean electrostatic potential, HSE06's valence-band top lies 0.14 eV below r²SCAN+rVV10's, and its conduction-band bottom 0.16 eV above r²SCAN+rVV10's, whose gap is 0.30 eV with the supercell's settings. These values leave out spin–orbit coupling, which narrows the ground state's gap by 0.20 eV. The chemical potentials are bounded by the crystal's competing phases, calculated in our DFT code with r²SCAN+rVV10 at 0 K. Any lower form of its own formula is ignored. These energies put the crystal 26 meV per atom above its competing phases of other formulas, which is within the functional's error, so it is taken as level with them, which narrows the chemical potentials' range or fixes them.", "p-type limit: 0.26 eV, counted from the valence-band top into the gap. With the Fermi level there, Ge on Rh (+) costs nothing. This gap is too narrow, beside the method's error, to tell whether p-type doping is hindered. This is with chemical potentials, counted from the elements at 0 K, of −1.50 eV for Rh, −0.13 eV for Ge and 0.00 eV for Te, in equilibrium with solid GeTe from Alexandria, solid Rh₃Te₈ from the Materials Project and solid Rh₂Ge₃Te₃ from our own calculations. The limit depends on how stable solid GeTe and solid Rh₂Ge₃Te₃ really are, for which only a predicted structure was used.", "In that growth, with the Fermi level at the valence-band top, the formation energies, in the order in which the donors would pin it, are −0.26 eV for Ge on Rh (+), 0.36 eV for Te on Rh (+), 0.41 eV for Te on Ge (+, spin 1/2), 0.88 eV for Te on Ge (2+), 2.29 eV for interstitial Te (4+), 1.89 eV for interstitial Te (3+, spin 1/2), 1.37 eV for interstitial Ge (2+), 2.80 eV for interstitial Rh (3+), 3.91 eV for interstitial Ge (4+), 3.51 eV for interstitial Ge (3+, spin 1/2), 2.69 eV for interstitial Rh (2+, spin 1/2), 3.15 eV for interstitial Te (2+), 2.06 eV for Rh on Ge (+), 2.45 eV for interstitial Rh (+, spin 1), 2.86 eV for interstitial Te (+, spin 1/2) and 4.38 eV for Rh on Te (+). Where a defect costs more at a greater charge, by these energies it never takes that charge with the Fermi level in the gap. For a lower form of interstitial Ge (2+) and a lower form of interstitial Te (2+) there is only a rough estimate from PBEsol, by which each would pin the Fermi level later. Ge on Rh (+) has 6 Te at 2.79 to 2.82 Å, where Rh had 6 Te at 2.68 Å.", "n-type limit: −0.01 eV, counted from the conduction-band bottom into the gap, and so inside the band. Only with the Fermi level there would the Ge vacancy (2−) cost nothing. By HSE06's edges that is too near the edge to tell whether n-type doping is hindered. This is in the same growth. The limit depends on how stable solid GeTe and solid Rh₂Ge₃Te₃ really are, for which only a predicted structure was used.", "In that growth, with the Fermi level at the conduction-band bottom, the formation energies, in the order in which the acceptors would pin it, are 0.01 eV for the Ge vacancy (2−), 1.02 eV for the Rh vacancy (3−), 0.92 eV for the Rh vacancy (2−, spin 1/2), 0.51 eV for Ge on Rh (−), 2.80 eV for the Te vacancy (4−), 2.16 eV for Rh on Ge (3−, spin 1), 1.54 eV for Rh on Ge (2−, spin 1/2), 3.19 eV for Rh on Ge (4−, spin 1/2), 1.62 eV for Ge on Te (2−), 2.91 eV for the Ge₂ vacancy (3−, spin 3/2), 3.94 eV for the Ge₂ vacancy (4−), 1.02 eV for the Rh vacancy (−), 1.08 eV for Ge on Te (−, spin 1/2), 2.27 eV for interstitial Ge (2−), 2.41 eV for the Te vacancy (2−), 2.46 eV for the Ge₂ vacancy (2−, spin 1), 3.98 eV for Rh on Te (3−), 1.37 eV for Rh on Ge (−), 3.82 eV for interstitial Te (2−), 1.92 eV for the Te vacancy (−, spin 1/2), 2.14 eV for interstitial Rh (−), 2.77 eV for the Ge₂ vacancy (−, spin 1/2), 3.45 eV for interstitial Te (−, spin 1/2) and 3.66 eV for Rh on Te (−). Where a defect costs more at a greater charge, by these energies it never takes that charge with the Fermi level in the gap. For the Ge₂ vacancy (6−), the Ge₂ vacancy (8−), interstitial Ge (4−) and interstitial Te (4−) there is only a rough estimate from PBEsol, by which each would pin the Fermi level later. Around the Ge vacancy (2−), one Ge atom nearby moves 1.2 Å, to lie between two empty sites, and then has 6 Te at 2.80 Å.", "The Rh vacancy (+), the Ge vacancy (2+), the Ge vacancy (+), the Te vacancy (2+), the Te vacancy (+), the Ge₂ vacancy (2+), the Ge₂ vacancy (+), Rh on Ge (3+), Rh on Ge (2+), Rh on Te (3+), Rh on Te (2+), Ge on Rh (3+), Ge on Rh (2+), Ge on Te (2+), Ge on Te (+), Te on Rh (3+), Te on Rh (2+), Te on Ge (4+) and Te on Ge (3+) are left out, since each doesn't hold that charge here, and takes electrons from the valence band or from distant atoms. The Ge vacancy (4−), the Ge vacancy (3−), interstitial Rh (3−), interstitial Rh (2−), Ge on Rh (3−), Ge on Rh (2−), Ge on Te (4−), Ge on Te (3−), Te on Rh (−), Te on Ge (2−) and Te on Ge (−) are left out, since each doesn't hold that charge here, and gives electrons to the conduction band or to distant atoms. Whether a defect holds a charge was tested only in PBEsol or r²SCAN, so a state that is left out might be held with the Fermi level between r²SCAN's band edge and HSE06's. The n-type limit lies beyond r²SCAN's own band edge, so such a state could pin the Fermi level sooner. A hole or an electron in a wide orbital that is made of a band's own states is taken to move with that band's edge from r²SCAN to HSE06. The formation energies above include that change, which is 0.28 eV for interstitial Rh (3+), 0.42 eV for interstitial Rh (2+, spin 1/2), 0.28 eV for interstitial Ge (4+), 0.14 eV for interstitial Ge (3+, spin 1/2), 0.28 eV for interstitial Te (4+), 0.14 eV for interstitial Te (3+, spin 1/2), 0.56 eV for Rh on Ge (+), 0.28 eV for Rh on Te (+), 0.28 eV for Te on Ge (2+), 0.31 eV for the Te vacancy (2−), 0.62 eV for the Ge₂ vacancy (4−), 0.28 eV for the Ge₂ vacancy (−, spin 1/2), 0.16 eV for the Ge₂ vacancy (3−, spin 3/2), 0.31 eV for interstitial Te (2−), 0.16 eV for interstitial Te (−, spin 1/2), 0.16 eV for Rh on Ge (3−, spin 1), 0.62 eV for Rh on Ge (4−, spin 1/2), 0.31 eV for Ge on Rh (−) and 0.31 eV for Ge on Te (2−).", "The remaining notes are on the crystal's structure and ground state.", "In r²SCAN+rVV10, a gap as narrow as this crystal's is often half the real one, or less."]}, "run_times": {"this_property": ["Our DFT code, r²SCAN single point, 2 runs (10 atoms): 9 s (50 k-points) and 17 s (196 k-points) on 4 vCPUs (AMD EPYC).", "Our DFT code, r²SCAN single point with band energies (10 atoms, 98 k-points, bands at 91 k-points): 9 s on 16 vCPUs (AMD EPYC).", "Our DFT code, r²SCAN single point with band energies, 4 runs (10 atoms, 98 k-points): from 13 s (bands at 15 k-points) to 21 s (bands at 45 k-points) on 4 vCPUs (AMD EPYC), summing to 65 s.", "Our DFT code, HSE06 single point with band energies (10 atoms, 4×4×4 k-mesh, bands at 3 k-points): 2.5 min on 16 vCPUs (Intel Xeon).", "Our DFT code, HSE06 single point (10 atoms, 4×4×4 k-mesh): 84 s on 16 vCPUs (Intel Xeon).", "Our DFT code, r²SCAN single point with band energies (10 atoms, 81 k-points, bands at 4 k-points): 15 s on 4 vCPUs (Intel Xeon).", "Our DFT code, r²SCAN DFPT Γ-point phonons, permittivity and Born charges with their ground state (10 atoms, 196 k-points, further k-points of its own for the field's response): 5.4 min on 16 vCPUs (Intel Xeon).", "pydefect, finite-size charge corrections, 190 runs: 2 to 3 s each on 4 vCPUs, summing to 6.5 min.", "Its runs, timed or not, include those on the perfect crystal, and any on an element, but not those behind its hull of competing phases."]}}